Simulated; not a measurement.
{"formula": "FeSn", "space_group": "P6/mmm", "property": "dilute substitutional solute", "of": {"solute": "Al"}, "method": {"name": "r²SCAN supercell, relaxed in a fixed cell and corrected for its strain", "program": "dft", "known_error": "In pure non-magnetic metals, plain r²SCAN missed 22 measured heats of solution by 0.13 eV on average and up to 0.5, 32 changes of volume by 0.6 Å³ and up to 3.8, with transition metals' the worst, and 18 bindings with a vacancy by 0.07 eV and up to 0.2, and all three heats at saturation were 0.3 to 0.7 eV too high; no compound was checked; no magnet was checked in this functional."}, "notes": ["One atom of Al took the place of one of Sn or Fe in a ferromagnetic supercell of 48 atoms that repeats every 10.5 Å, and the atoms were relaxed in the fixed cell. Each of three unlike sites was calculated.", "An element's sites are numbered in the order in which the structure lists them.", "The values leave out spin–orbit coupling.", "The remaining notes are on the crystal's structure and ground state.", "r²SCAN puts the magnetic metals Cr, Fe and Co too low in energy beside many of their compounds, so one that has been made can seem unstable, most of all where that element is among its competing phases. r²SCAN puts grey tin, the reference for Sn, about 0.1 eV per atom too far below white tin, the metal (against the real difference in Mehl et al., arXiv:2010.07168). So a metal's formation energy can be about 0.1 eV too high for each Sn atom, as our fit to measured intermetallics also finds, with a wide scatter. That changes its energy above the hull only where elemental Sn is a competing phase.", "r²SCAN can give a metal moments that are too large, or that the real one lacks, and can choose the wrong order."], "structure": {"cell": {"a": 5.31, "c": 4.515}, "sites": [["Fe", "3f", 0.5, 0, 0], ["Sn", "1a", 0, 0, 0], ["Sn", "2d", "1/3", "2/3", 0.5]], "relaxed_in": "r²SCAN", "starting_structure": "a measured one from the Crystallography Open Database"}, "values": {"replaces": "Sn", "site": ["Sn", "2d", "1/3", "2/3", 0.5], "heat_of_solution_from_its_element_eV": -0.49, "chemical_potential_of_the_replaced_atom_for_that_heat_from_its_element_eV": 0.0, "heat_of_solution_at_saturation_eV": 0.34, "change_of_volume_Å3_per_solute_atom": -8.5, "solute_moment_μB": -0.1}, "ground_state": {"method": "r²SCAN", "program": "dft", "energy_above_hull_meV_per_atom": 69, "magnetic_order": "ferromagnetic"}, "notes_on_the_results": {"notes": ["Its heat of solution on Sn2 is −0.49 eV, counted from fcc Al (space group Fm-3m), so dissolving it gives off heat. By these energies the host lies above a mixture of other phases, and so can't grow in equilibrium. The conditions that those would set stand in for its growth, with a chemical potential, counted from the element at 0 K, of 0.00 eV for Sn. The heat would be −0.18 eV on Sn1 and 0.63 eV on Fe. At saturation the heat on Sn2 is 0.34 eV, with chemical potentials, counted from the elements at 0 K, of −0.83 eV for Al and 0.00 eV for Sn, in equilibrium with elemental Fe, elemental Sn and solid Fe₅Al (structure by analogy). That heat depends on how stable solid Fe₅Al really is, for which only a predicted structure was used. The higher the heat at saturation, the less dissolves. The host lies 69 meV per atom above its competing phases of other formulas, and is taken as level with them for the chemical potentials, which is a convention: setting them by the host and some of those phases could move a heat by many times that much.", "With the Al on Sn2, relaxing moves the nearest atoms: 6 Fe by 0.05 Å inwards; 3 Sn by 0.10 Å inwards. The Al stays on the site, and as nearest neighbours has 6 Fe at 2.68 Å and 3 Sn at 2.96 Å. By the cell's stress and the host's bulk modulus, each atom of Al would shrink the crystal by 8.5 Å³, or 46% of a mean atom's volume. For the fixed cell's strain, 0.02 eV has been taken off its energy there. The Al has a moment of 0.12 μB, against the host's. It changes the crystal's net moment by −0.37 μB.", "On Sn1 the Al would change the volume by −7.8 Å³, has a moment of 0.16 μB against the host's, and has 6 Fe at 2.60 Å. On Fe it would change the volume by +7.3 Å³, has next to no moment, and has 4 Fe at 2.64 Å and 6 Sn at 2.71 to 2.81 Å.", "No site between the atoms was calculated. Each cell was relaxed again after the Al had been pushed 0.3 Å off its place, so that no symmetry could hold it. That gained no more than 0.02 eV. A lower form may still have been missed. Zero-point motion and the entropy of vibrations are left out."]}, "run_times": {"this_property": ["Choice of a supercell: 3 s on 16 vCPUs (Intel Xeon).", "r²SCAN single point (6 atoms, 1,536 k-points, spin-polarised): 33 s on 4 vCPUs (AMD EPYC).", "r²SCAN single point, 2 runs (6 atoms, 1,536 k-points, spin-polarised): 57 to 58 s each on 4 vCPUs (AMD EPYC).", "r²SCAN single point, 3 runs (48 atoms, 192 k-points, spin-polarised): 2.3 to 4.2 min each on 16 vCPUs (AMD EPYC), summing to 11 min.", "r²SCAN relaxation in a fixed cell, 9 runs (48 atoms, 3×3×3 k-mesh, spin-polarised): from 37 s (3 steps) to 2.9 min (5 steps) on 16 vCPUs (AMD EPYC), summing to 15 min.", "Together these used 7.0 vCPU-hours.", "Its runs, timed or not, include those on the perfect crystal, but not any shared ones behind its elements' energies and its competing phases."]}}